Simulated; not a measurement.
{"formula": "LaMnN3", "space_group": "C2/m", "property": "refractive index and optical absorption", "method": {"name": "r²SCAN by independent particles, moved to HSE06's gap, without excitons, local fields, phonons or spin–orbit coupling", "program": "dft", "known_error": "We have no test on magnets, and in our tests on 54 other crystals with direct gaps over 1.2 eV, it missed the refractive index measured below the gap by 3% on average."}, "notes": ["In a magnet one shift for all transitions is crude, and those within an ion's own shell, which colour many such crystals, are missing. r²SCAN misplaces the f levels of La, so the transitions from or to them are unreliable.", "The onsets share the error of HSE06's gap. In our tests on 44 magnetic insulators of 3d metals, HSE06 missed the measured gap, mostly an edge of absorption, by 0.7 eV on average, and was usually too wide.", "Coordinates of k are in the reciprocal axes of the conventional cell.", "The remaining notes are on the crystal's structure and ground state.", "r²SCAN can choose the wrong magnetic order, or give one to a crystal that really has none."], "caution": "The crystal's structure or ground state is in some doubt; see the notes after the results.", "values": {"refractive_index_at_long_wavelengths": 3.0, "electronic_permittivity": 8.97, "refractive_index_at_589_nm": 3.54, "refractive_index_at_589_nm_by_polarisation": {"at 18° from a": 2.83, "at 12° from c": 3.25, "along b": 4.36}, "birefringence_at_long_wavelengths": 0.988, "birefringence_at_589_nm": 1.529, "abbe_number": null, "onset_of_direct_absorption_at_1_per_μm_eV": 2.36, "onset_above_band_gap_eV": 0.43, "onset_of_direct_absorption_at_10_per_μm_eV": 2.62, "direct_absorption_at_589_nm_per_μm": 0, "efficiency_of_an_ideal_solar_cell_0.5_μm_thick_by_direct_absorption_percent": 12.7}, "structure": {"cell": {"a": 11.066, "b": 4.191, "c": 7.062, "beta": 120.02}, "sites": [["La", "4i", 0.2257, 0, 0.2573], ["Mn", "4i", 0.0419, 0, 0.6941], ["N", "4i", 0.1511, 0, 0.5449], ["N", "8j", 0.0845, 0.3508, 0.8814]], "relaxed_in": "r²SCAN", "starting_structure": "a calculated one from the Materials Project"}, "ground_state": {"method": "r²SCAN", "program": "dft", "energy_above_hull_meV_per_atom": 84, "magnetic_order": "antiferromagnetic"}, "notes_on_the_results": {"notes": ["Every transition is moved up by 1.04 eV, which makes the least direct gap 2.20 eV, as in HSE06. The band gap in HSE06 is 1.93 eV, and without phonons nothing is absorbed between the two.", "The transition across r²SCAN's least direct gap, at the zone-boundary point k = (1, 0, −0.5), is weak: its Kane energy 2|p|²/m is 0.02 eV, as a mean over polarisations. The first transition at that point whose mean Kane energy is 1 eV or more lies 0.48 eV higher.", "Some polarisation reaches 1 per μm at 2.31 eV, and at 2.42 eV all of them do, a spread of 0.11 eV. The first polarisation lies at 20° from c and the last nearly perpendicular to the bc plane, 79° apart.", "Up to 9 eV, the mean ε₂, smoothed by 0.1 eV, has peaks of 16 at 3.0 eV and 6.5 at 6.8 eV.", "The mean index rises by 0.9422 from 656 to 486 nm, for an Abbe number of 2.7, which doesn't count, since the crystal absorbs at or near those wavelengths.", "Sunlight (AM1.5G) offers 16.2 mA/cm² above the band gap of 1.93 eV, of which a film 500 nm thick on a mirror, with no reflection at its front, absorbs 8.5 by direct transitions. With only the radiative loss of a perfect absorber with that gap, a film's efficiency would be 12.7%.", "The remaining notes are on the crystal's structure and ground state.", "Without a U, the gap in r²SCAN of a compound with moments on an open d shell can be several times too narrow."]}, "run_times": {"this_property": ["HSE06 single point with band energies (10 atoms, 60 k-points, bands at 4 k-points, spin-polarised): 39 s on 16 vCPUs (AMD EPYC).", "r²SCAN single point with independent-particle optics (10 atoms, 288 k-points, 106 bands, k·p interpolation between the k-points, spin-polarised): 75 s on 16 vCPUs (AMD EPYC).", "r²SCAN single point with independent-particle optics (10 atoms, 288 k-points, 1 k-point for the optics, 48 empty bands, spin-polarised): 28 s on 16 vCPUs (AMD EPYC).", "Together these used 38 vCPU-minutes."]}}